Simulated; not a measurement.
{"formula": "V4O3F9", "space_group": "P1", "property": "Bader charges", "method": {"name": "r²SCAN+U (U = 1 eV on V), with Bader's analysis of the density", "program": "our DFT code", "known_error": "In our tests on over 100 crystals, our DFT code's and VASP's mean charges of an element differed by 0.01 e in the median, and by about 0.3 e at most, in perchlorates, where our DFT code's match a calculation with all the electrons."}, "notes": ["Sites are numbered by element in the order of the structure's list, and are given only where an element's atoms differ by 0.05 e or more.", "A Bader charge is not an oxidation state: in a salt it's usually smaller, and in an alloy it also counts how the atoms share the space.", "Our own script averages the atoms' charges, and gives any maximum of the density on a bond between two like atoms of a non-metal or metalloid to those atoms.", "The remaining notes are on the crystal's structure and ground state.", "In our tests on five chlorides and bromides, the gap in r²SCAN with a U was up to 1.5 eV too narrow. We have tested no fluoride, whose gap may be several eV too narrow.", "r²SCAN+U can choose the wrong magnetic order, or give one to a crystal that really has none."], "caution": "The crystal's structure or ground state is in some doubt; see the notes after the results.", "values": {"mean_charges_e": {"V": 2.27, "O": -0.89, "F": -0.71}, "charges_of_unlike_sites_e": {"V1": 2.2, "V2": 2.29, "V3": 2.32, "V4": 2.29}, "mean_basin_volumes_Å3": {"V": 7.1, "O": 15.0, "F": 14.0}}, "structure": {"cell": {"a": 5.107, "b": 5.287, "c": 9.003, "alpha": 73.33, "beta": 89.65, "gamma": 61.3}, "sites": [["V", "1a", 0, 0, 0], ["V", "1a", 0.226, 0.4855, 0.7505], ["V", "1a", 0.5338, 0.9786, 0.5052], ["V", "1a", 0.7694, 0.5162, 0.2477], ["O", "1a", 0.107, 0.2508, 0.8369], ["O", "1a", 0.8925, 0.7521, 0.5828], ["O", "1a", 0.8944, 0.7462, 0.165], ["F", "1a", 0.0208, 0.7642, 0.8701], ["F", "1a", 0.0831, 0.249, 0.4242], ["F", "1a", 0.3912, 0.7672, 0.6661], ["F", "1a", 0.4175, 0.7249, 0.0826], ["F", "1a", 0.4649, 0.2665, 0.6167], ["F", "1a", 0.5179, 0.7488, 0.3754], ["F", "1a", 0.5807, 0.2485, 0.3282], ["F", "1a", 0.5846, 0.276, 0.9142], ["F", "1a", 0.9801, 0.2295, 0.134]], "relaxed_in": "r²SCAN+U (U = 1 eV on V)", "starting_structure": "a calculated one from the Materials Project"}, "ground_state": {"method": "r²SCAN+U", "program": "our DFT code", "energy_above_hull_meV_per_atom": 0, "magnetic_order": "ferromagnetic", "kind_of_order_is_decided_in_this_method": false}, "notes_on_the_results": {"notes": ["The remaining notes are on the crystal's structure and ground state.", "The magnetic order is undecided, since the lowest states are too close to rank with confidence."]}, "run_times": {"this_property": ["Our DFT code, r²SCAN+U single point with Bader charges (16 atoms, 192 k-points, spin-polarised): 90 s on 16 vCPUs (Intel Xeon)."]}}